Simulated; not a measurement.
{"formula": "CsBa2I5", "space_group": "Immm", "property": "spin–orbit splittings at the band edges", "method": {"name": "r²SCAN with spin–orbit coupling", "program": "dft", "known_error": "In our tests on 11 semiconductors with no atom heavier than tellurium, r²SCAN's split-off energies were typically 5% under the measured ones (in Carrier and Wei, arXiv:cond-mat/0403409), while its gaps are usually too narrow, and its spin splittings have had only one test against measurement (Sakano et al., arXiv:1205.3005)."}, "notes": ["The bands, and so the gap, were made self-consistent with spin–orbit coupling, with no atom moved.", "The crystal has an inversion, which with time reversal keeps every level twofold, so no band's spins are split.", "Coordinates of k are in the reciprocal axes of the conventional cell.", "The remaining notes are on the crystal's structure and ground state.", "The gap of a halide in r²SCAN+rVV10 is typically 25 to 35% too narrow, by our tests.", "With spin–orbit coupling a gap in r²SCAN+rVV10 is usually too narrow, so it needn't be nearer the real one than the gap without."], "values": {"r²SCAN_gap_without_the_coupling_eV": 3.5, "r²SCAN_gap_with_the_coupling_eV": 3.28, "valence_top_at": "Γ", "conduction_bottom_at": "zone-boundary point k = (0, 0, 1)", "valence_spin_splitting_meV": 0, "valence_spin_splitting_coefficient_α_eV_Å": 0, "conduction_spin_splitting_meV": 0, "conduction_spin_splitting_coefficient_α_eV_Å": 0}, "structure": {"cell": {"a": 5.069, "b": 8.605, "c": 17.673}, "sites": [["Cs", "2a", 0, 0, 0], ["Ba", "4j", 0.5, 0, 0.3113], ["I", "2d", 0.5, 0, 0.5], ["I", "8l", 0, 0.2668, 0.3516]], "relaxed_in": "r²SCAN+rVV10", "starting_structure": "a calculated one from the Alexandria database"}, "ground_state": {"method": "r²SCAN+rVV10", "program": "dft", "energy_above_hull_meV_per_atom": 57, "magnetic_order": "none"}, "notes_on_the_results": {"notes": ["Without the coupling, neither edge is a threefold level that lies clear of the other bands, so no split-off energy is given.", "The remaining notes are on the crystal's structure and ground state.", "The crystal lies 57 meV per atom above another structure of this formula, one built by analogy with a form of CsSr₂I₅, in space group P2_1/c."]}, "run_times": {"this_property": ["r²SCAN single point, 2 runs (8 atoms): 9 s (24 k-points) and 12 s (120 k-points) on 4 vCPUs (Intel Xeon).", "r²SCAN single point with band energies, 2 runs (8 atoms, 24 k-points): 13 s (bands at 25 k-points) and 19 s (bands at 59 k-points) on 4 vCPUs (Intel Xeon).", "r²SCAN+SOC single point with band energies (8 atoms, 24 k-points, with a search for the band edges over many further k-points): 17 s on 16 vCPUs (AMD EPYC).", "Together these used 8.1 vCPU-minutes."]}}